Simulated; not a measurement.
{"material": "amorphous Sb₁₇Se₈₃", "family": "selector and phase-change alloys", "design": {"base": "Se", "second": "Sb", "second_percent": 17, "third": null, "third_percent": 0, "fourth": null, "fourth_percent": 0}, "nominal_atomic_percent": {"Sb": 17.0, "Se": 83.0}, "method": "One cell of this glass. A learned potential (a NEP) made a melt of about 100 atoms at 1400 K. The DFT code then cooled it on r²SCAN+rVV10's own forces, from 1200 to 300 K at 14 K/ps under 0.3 GPa, at Γ, with large-core PAW datasets, a cutoff of 300 eV, a smearing of 0.15 eV, steps of 10 fs and a loose convergence of the electrons. It then relaxed the atoms and the volume at 0 K, with its usual datasets. One cell's values scatter about the glass's. The load was chosen to bring six trial glasses near their measured densities when a learned potential cooled them. So fast a quench leaves more disorder than a real glass has, and the composition may really crystallise or unmix. The DFT code calculated the cells in r²SCAN+rVV10 at Γ, without spin. A cell counts as relaxed if no force is over 0.15 eV/Å. A learned potential proposes how the ions follow a strain or a field, and directions in which it slides are pinned. That can leave one cell's modulus a fifth too high. The moduli are Voigt's averages, an upper bound. Neighbours are counted within 0.4 Å of the sum of their covalent radii but not across four-membered rings, and their means are over the atoms. The mean bond length averages each kind of bond's median. The formation energy is from the elements' crystals, in the same build and at the same cutoff but on their own k-meshes, with no correction. The electrons' responses are plain r²SCAN's. ε∞ and the Born charges are by perturbation theory, on a shifted 2×2×2 mesh. The spectrum is the DFT code's, of independent electrons on a 2×2×2 mesh, with the empty bands raised by HSE06's shift. Tauc's line is fitted where α is 100,000 to 400,000 per cm. The index is at 1550 nm, from that spectrum alone. The index leaves out the defects' absorption, below the Tauc gap or under 0.25 eV in r²SCAN. From that cut up to the foot of the range of Tauc's fit, or to 0.2 eV above the cut if that is higher, ε₂ is capped by a curve of Tauc's form, (1 − cut/E)², which is scaled to meet the spectrum there, so that ε₂ falls to zero with no step. That shape is a choice. The cut, and the share of ε₂ that the cap keeps, are the whole glass's. A nearly gapless cell's index can be a fifth from the others'.", "check_against_measurements": "None of these values has been checked against measurements.", "atoms_in_the_cell": {"Sb": 18, "Se": 86}, "density_g_per_cm3": 4.619, "youngs_modulus_gpa": null, "mean_coordination": 2.192, "mean_bond_length_angstrom": 2.485, "formation_energy_ev_per_atom": -0.025, "static_dielectric_constant": 12.479, "refractive_index": 2.832, "tauc_gap_ev": 1.471, "bulk_modulus_gpa": null, "shear_modulus_gpa": null, "electronic_dielectric_constant": 8.27, "hse06_gap_between_levels_at_gamma_ev": 1.65, "failures": [], "structure_relaxed_by_dft": {"cubic_cell_side_angstrom": 14.782, "positions_angstrom": {"Sb": [[8.219, 4.577, 8.763], [7.77, 4.793, 2.006], [10.859, 2.513, 10.544], [1.159, 11.832, 12.683], [13.637, 3.501, 3.838], [1.158, 4.625, 1.258], [11.984, 11.145, 1.184], [7.478, 8.172, 9.77], [10.181, 14.301, 2.326], [13.311, 1.447, 7.414], [4.366, 10.409, 14.547], [9.718, 10.787, 8.43], [6.612, 2.031, 12.5], [9.546, 14.428, 7.779], [14.057, 3.06, 13.156], [8.463, 7.899, 5.989], [8.709, 13.498, 11.539], [1.118, 11.491, 8.873]], "Se": [[7.369, 10.044, 3.834], [11.211, 7.777, 0.187], [13.997, 5.274, 11.81], [8.685, 2.215, 14.073], [13.385, 8.212, 13.91], [1.979, 8.224, 5.67], [4.02, 0.524, 2.806], [14.774, 1.356, 11.092], [12.882, 7.335, 3.547], [8.585, 1.351, 10.108], [5.37, 1.091, 7.2], [4.979, 2.316, 3.841], [11.135, 6.063, 4.417], [4.579, 5.912, 13.571], [8.769, 4.542, 14.373], [9.999, 12.195, 6.345], [12.042, 9.087, 7.011], [11.939, 0.449, 5.371], [6.546, 12.034, 2.781], [6.649, 11.505, 0.503], [2.339, 12.936, 10.637], [12.882, 13.585, 13.127], [1.912, 3.521, 13.54], [2.647, 7.108, 14.228], [0.028, 5.876, 3.86], [3.128, 0.856, 6.359], [11.667, 14.06, 9.323], [3.378, 4.7, 7.617], [4.059, 5.829, 3.309], [10.992, 8.635, 11.44], [10.347, 5.086, 2.343], [13.672, 5.199, 0.284], [7.815, 11.021, 12.251], [6.306, 5.873, 9.916], [2.887, 12.569, 14.444], [1.4, 7.697, 12.327], [3.426, 6.765, 8.712], [4.354, 2.548, 10.377], [0.213, 11.782, 3.349], [12.791, 9.894, 12.417], [2.955, 10.507, 5.677], [12.905, 8.183, 9.005], [6.379, 7.374, 13.962], [0.259, 10.018, 1.696], [6.556, 14.25, 12.752], [2.441, 3.156, 9.139], [10.61, 2.268, 4.533], [11.37, 0.553, 13.509], [3.958, 10.05, 2.336], [7.893, 12.8, 9.089], [0.146, 0.019, 13.005], [5.036, 0.489, 9.419], [13.604, 10.363, 5.656], [0.083, 3.003, 6.074], [3.468, 10.888, 7.874], [9.672, 4.774, 10.897], [5.115, 2.161, 14.728], [2.037, 8.704, 2.454], [7.903, 0.779, 2.086], [0.478, 2.284, 2.252], [11.452, 11.835, 10.084], [3.003, 1.447, 14.09], [9.635, 6.624, 7.92], [11.741, 1.165, 0.947], [3.18, 3.864, 4.216], [0.607, 13.309, 7.079], [6.85, 7.215, 1.485], [9.913, 12.523, 0.467], [13.212, 12.475, 6.669], [1.444, 7.766, 7.862], [11.075, 10.23, 3.469], [5.599, 11.133, 11.368], [4.922, 6.878, 5.213], [13.513, 13.143, 2.125], [9.122, 9.256, 2.518], [8.439, 2.134, 5.415], [12.623, 5.826, 8.538], [6.606, 9.006, 7.447], [3.239, 14.015, 4.758], [2.277, 9.735, 11.559], [11.279, 3.001, 8.002], [14.544, 4.934, 9.508], [7.521, 0.219, 4.341], [5.283, 8.824, 10.996], [9.746, 8.867, 13.468], [7.09, 5.807, 5.22]]}}, "notes_on_the_results": {"why_null": "Values of youngs_modulus_gpa, bulk_modulus_gpa and shear_modulus_gpa that aren't known to be sound are left out."}, "run_times": ["melt and quench on a learned NEP in LAMMPS, and an anneal on PET-MAD-S 1.6, of which only 4 hot melts are used here, 6 runs (97 to 104 atoms): 671 to 757 s each on 4 vCPUs (Intel Xeon).", "r²SCAN+rVV10 dynamics in the DFT code, for one of a quench's four stages, 16 runs (97 to 104 atoms): 3,116 to 11,450 s each on 16 vCPUs (Intel Xeon).", "r²SCAN+rVV10 relaxation, 4 runs (97 to 104 atoms): 178 to 486 s each on 8 vCPUs (AMD EPYC, Intel Xeon).", "r²SCAN+rVV10 elastic constants in the DFT code, with the ions' moves proposed by the learned potential PET-MAD-S 1.6, 4 runs (97 to 104 atoms): 193 to 706 s each on 16 vCPUs (Intel Xeon).", "r²SCAN optical spectrum and HSE06 levels in the DFT code, 4 runs (97 to 104 atoms): 183 to 299 s each on 16 vCPUs (Intel Xeon).", "r²SCAN response to a field in the DFT code, 4 runs (97 to 104 atoms): 494 to 2,886 s each on 16 vCPUs (AMD EPYC, Intel Xeon).", "r²SCAN+rVV10 force constants in the DFT code, along moves proposed by the learned potential PET-MAD-S 1.6, 4 runs (97 to 104 atoms): 146 to 297 s each on 16 vCPUs (AMD EPYC, Intel Xeon)."]}